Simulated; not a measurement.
{"fragment": "SiH2Cl2", "formula": "SiH2Cl2", "covered_by": "Cl*, 10 in the cell, or 9.0 a nm²", "face": "CoSi₂(111)", "about": "Part of a network of reactions for the thermal atomic layer deposition of CoSi2 on itself. The slab was cut from the crystal at rev-vdW-DF2's lattice (a = 5.349 Å), and is 10.7 Å thick, with its lowest 50% of atoms held and Si outermost. In rev-vdW-DF2 it had the lowest surface energy of 18 endings of 9 low-index faces that aren't polar, each in its smallest cell, at chemical potentials midway between those of the film's equilibria with its two neighbouring solids. In rev-vdW-DF2's tests of this slab with Cl, CO and an adatom, a finer k-mesh than the energies' moved an energy of adsorption by up to 0.02 eV (1.6%), a wider cell (where the site was the same) by 0.01 eV (1.2%), and more held layers by 0.09 eV (7.5%), where the percentages are of those energies' mean size.", "method": "Plane-wave PAW DFT in our DFT code. rev-vdW-DF2 made the structures and vibrations, from starts that learned potentials proposed, and r²SCAN+rVV10, optB88-vdW and RPBE are single points on those structures. optB88-vdW is close kin to rev-vdW-DF2, so their agreement shows little. RPBE has no dispersion, so it binds large fragments too weakly, to the slab and to each other. A star marks what is adsorbed. Energies are electronic, with no zero-point energy unless they say so. PET-MAD ran with D3 dispersion. The slab is Co36Si72, with its lowest 54 atoms held, in a cell of 1.12 nm² by 30 Å, with a dipole correction. Its k-mesh is 2×2 shifted for structures and 3×3 shifted for energies, which are extrapolated from a Gaussian smearing of 0.2 eV. Each energy had a search for lower electronic states. rev-vdW-DF2's also tested for a magnet, and the other methods have spin only where it found one. In a bond or a structure the slab's atoms are marked (s) and the layer's (l), and z is from the slab's highest atom under the layer alone. Atoms count as bonded within 1.22 times the sum of their covalent radii plus 0.1 Å, and hollows of different stacking aren't told apart. Wavenumbers are with the slab held still, so by the reduced mass the stretch of a bond to one of its atoms is too low, by up to about half where that atom is much the lighter. The layer is held still too, so the stretch of a heavy atom's bond to one of its light atoms can be several times too low. The layer's copies are spectators, and whatever the equation names is added to them. Every structure has that same count, which stay whole on the slab but are arranged anew, and its energy is taken against the layer alone, as its own search arranged it, which needn't be the lowest way. What is added can squeeze the spectators into the rest of a small cell, which can cost more than on a wide face at this coverage. Only a metal atom that is added, bare or in a complex, may bond to spectators, and not if one of its ligands is their like. Any other bond to one counts as another species, and so as another step. Whether such a layer would form, or last at a process's temperature, isn't tested here.", "the_layer_alone_in_rev-vdW-DF2": {"copies_by_their_bonds": {"Cl to 1 Si": 9, "Cl to 1 Co and 1 Si": 1}, "it_rebuilds_the_face": "It moves atoms of the slab by up to about 1.5 Å."}, "known_errors": ["Against 9 binding energies of H, O and small molecules on Ru, Rh and Ir, derived from measurements, the mean absolute error was 0.33 eV (29% of the mean size) in rev-vdW-DF2, 0.49 (43%) in r²SCAN+rVV10, 0.33 (29%) in optB88-vdW and 0.29 (25%) in RPBE. In rev-vdW-DF2, all of them were too strong. RPBE's error is mostly that of NH₃ and two alkanes, which it binds too weakly or not at all. In rev-vdW-DF2, 7 differences between them of over 0.2 eV (0.61 on average) were 25% off, and 100% had the right sign. So rev-vdW-DF2 missed our pass mark (0.2 eV and 25%, with differences under 50% off and 85% right in sign). Trends between faces are barely tested. No measured case had a halogen, a precursor or a large ligand, or was on Mo or a compound.", "That check is of clean faces. Among spectators only two values were checked, water's binding among O on Ru and CO's barrier to burning among O on Rh (with 0.44 of a layer, against the measured 0.5), and the mean absolute error was 0.18 eV (20% of the mean size) in rev-vdW-DF2, 0.33 (37%) in r²SCAN+rVV10, 0.18 (21%) in optB88-vdW and 0.27 (30%) in RPBE. These are too few for a pass.", "A lower arrangement may exist. A fragment that is no step's reactant has seldom had such a start.", "Of 161 random states and tops on covered faces, a search twice as long from another seed found one lower by over 0.1 eV for 29 (18%), by 1.12 eV at most, and only a higher one for 25. It found one for 1 of the 2 that had none.", "In 14 random cases with no spin in the narrower cells, VASP's r²SCAN+rVV10 gave the saddles' heights over their two ends within 0.008 eV of this program's on average (1.0% of their mean size), and 0.04 eV at worst."], "search": "The learned potential PET-MAD relaxed 112 starts, and then 64 changes to the lowest. The starts brought the free molecule down onto the layer or into a hole in it, or took its poses from the clean face, so a lower form may lie behind a barrier. Another learned potential relaxed the lowest again. DFT relaxed 5 of the proposed structures.", "reaction": "SiH2Cl2(g) → SiH2Cl2*", "its_energy_eV": {"covered": {"rev-vdW-DF2": -0.26, "r²SCAN+rVV10": -0.28, "optB88-vdW": -0.38, "RPBE": 0.14, "range": "0.52 eV, 196% of their mean size (0.12 eV without RPBE)", "signs": "differ, but only by RPBE's"}, "clean": {"rev-vdW-DF2": -0.35, "r²SCAN+rVV10": -0.36, "optB88-vdW": -0.44, "RPBE": 0.18}}, "rise_from_the_clean_face_eV": {"rev-vdW-DF2": 0.09, "r²SCAN+rVV10": 0.08, "optB88-vdW": 0.06, "RPBE": -0.04, "range": "0.13 eV, of values near zero (0.03 eV without RPBE)", "signs": "differ, but only by RPBE's"}, "in_rev-vdW-DF2": {"bonded": "it lies clear of the slab", "bonded_on_the_clean_face": "no bond to the slab", "bonds_to_the_slab_Å": "none, and the nearest contact is 5.08 Å", "own_bonds_Å": {"Cl1–Si2": 2.06, "Si2–H3": 1.48, "Si2–H4": 1.48, "Si2–Cl5": 2.06}, "bader_charge_e": 0.01, "bader_charges_e": {"Cl1": -0.74, "Si2": 2.75, "H3": -0.63, "H4": -0.63, "Cl5": -0.74}, "work_function_eV": {"the_layer_alone": 5.88, "with_it": 5.73}, "wavenumbers_cm-1": "15 19 22 41 41 66 178 499 554 578 686 838 926 2196 2215", "to_the_nearest_spectators_Å": ["Cl5–Cl(l) 3.70", "Cl5–Cl(l) 3.76", "Cl1–Cl(l) 3.87"], "structure_Å": "Cl1 0.00 0.00 4.53; Si2 1.78 0.89 5.05; H3 2.86 0.30 4.22; H4 1.99 0.71 6.50; Cl5 1.69 2.91 4.65; Cl(l) -0.08 2.20 1.48; Cl(l) 3.52 2.02 1.48; Cl(l) -2.19 -0.89 1.47"}, "notes_on_the_results": {"doubts": ["SiH2Cl2*, with the layer, moves an atom of the slab by about 1.47 Å, so it doesn't simply lie on the face as that was cut."]}, "run_times": ["a search for a fragment's layers with the learned potential PET-MAD (126 atoms): 2,509 s on 16 vCPUs (AMD EPYC).", "anneals by molecular dynamics, and relaxations with a learned potential, and not DFT (118 atoms): 99 s on one shared H100.", "relaxations with a learned potential, and not DFT, 2 runs (118 to 123 atoms): 1 to 2 s each on one shared H100.", "rev-vdW-DF2 relaxation of a slab in our DFT code, 9 runs (118 to 123 atoms): 76 to 521 s each on 16 vCPUs (AMD EPYC, Intel Xeon).", "rev-vdW-DF2 single point on a slab in our DFT code, with a search for lower electronic states, 4 runs (118 to 123 atoms): 38 to 479 s each on 16 vCPUs (AMD EPYC, Intel Xeon).", "a search for a fragment's poses with the learned potential PET-MAD (113 atoms): 356 s on 16 vCPUs (AMD EPYC).", "a search for a fragment's poses among spectators with the learned potential PET-MAD (123 atoms): 1,162 s on 16 vCPUs (Intel Xeon).", "r²SCAN+rVV10 single point on a slab in our DFT code, with a search for lower electronic states, 2 runs (118 to 123 atoms): 189 to 235 s each on 16 vCPUs (AMD EPYC).", "optB88-vdW single point on a slab in our DFT code, with a search for lower electronic states, 2 runs (118 to 123 atoms): 73 to 89 s each on 16 vCPUs (AMD EPYC).", "RPBE single point on a slab in our DFT code, with a search for lower electronic states, 2 runs (118 to 123 atoms): 44 to 58 s each on 16 vCPUs (AMD EPYC).", "rev-vdW-DF2 force constants of an adsorbate by finite differences in our DFT code (123 atoms): 1,837 s on 16 vCPUs (Intel Xeon)."]}